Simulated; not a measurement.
{"formula": "Ca2Co(BO3)2", "space_group": "C2/m", "property": "refractive index and optical absorption", "method": {"name": "r²SCAN+U by independent particles, moved to HSE06's gap, without excitons, local fields, phonons or spin–orbit coupling", "program": "dft", "known_error": "We have no test on magnets, and in our tests on 54 other crystals with direct gaps over 1.2 eV, it missed the refractive index measured below the gap by 3% on average."}, "notes": ["In a magnet one shift for all transitions is crude, and those within an ion's own shell, which colour many such crystals, are missing.", "The onsets share the error of HSE06's gap. In our tests on 44 magnetic insulators of 3d metals, HSE06 missed the measured gap, mostly an edge of absorption, by 0.7 eV on average, and was usually too wide.", "The remaining notes are on the crystal's structure and ground state.", "In our tests on oxides, the gap in r²SCAN with a U missed measured ones by 0.5 eV on average, and was about as often too wide as too narrow.", "r²SCAN+U can choose the wrong magnetic order, or give one to a crystal that really has none."], "values": {"refractive_index_at_long_wavelengths": 1.78, "electronic_permittivity": 3.16, "refractive_index_at_589_nm": 1.8, "refractive_index_at_589_nm_by_polarisation": {"at 9° from c": 1.76, "along b": 1.81, "nearly perpendicular to the bc plane": 1.84}, "birefringence_at_long_wavelengths": 0.075, "birefringence_at_589_nm": 0.08, "abbe_number": 53, "onset_of_direct_absorption_at_1_per_μm_eV": 5.11, "onset_above_band_gap_eV": 0.33, "onset_of_direct_absorption_at_10_per_μm_eV": 6.36, "direct_absorption_at_589_nm_per_μm": 0, "efficiency_of_an_ideal_solar_cell_0.5_μm_thick_by_direct_absorption_percent": 0.0}, "structure": {"cell": {"a": 8.651, "b": 5.053, "c": 5.929, "beta": 117.69}, "sites": [["Ca", "4i", 0.2029, 0, 0.6832], ["Co", "2a", 0, 0, 0], ["B", "4i", 0.4497, 0, 0.2422], ["O", "4i", 0.2727, 0, 0.1349], ["O", "8j", 0.0439, 0.2663, 0.2944]], "relaxed_in": "r²SCAN+U (U = 2.3 eV on Co)", "starting_structure": "a calculated one from the Alexandria database"}, "ground_state": {"method": "r²SCAN+U", "program": "dft", "energy_above_hull_meV_per_atom": 20, "magnetic_order": "antiferromagnetic"}, "notes_on_the_results": {"notes": ["Every transition is moved up by 1.11 eV, which makes the least direct gap 4.79 eV, as in HSE06. That is also its band gap, to within 0.02 eV.", "The transition across r²SCAN+U's least direct gap is forbidden or nearly so: its Kane energy 2|p|²/m is under 0.01 eV. No transition at that point up to 3.0 eV higher has a mean Kane energy of 1 eV.", "Direct absorption that is under 1 per μm, but can still matter in a thick piece, begins at the least direct gap of 4.79 eV.", "Some polarisation reaches 1 per μm at 5.00 eV, and at 5.80 eV all of them do, a spread of 0.80 eV. The first polarisation lies at 45° from c and the last at 26° from c, 56° apart. In between, the strongest absorption falls back to 0.94 per μm, at 5.06 eV.", "Up to 12 eV, the mean ε₂, smoothed by 0.1 eV, has peaks of 0.42 at 5.9 eV, 0.92 at 6.5 eV and 4.3 at 9.5 eV."]}, "run_times": {"this_property": ["HSE06 single point with band energies (22 atoms, 24 k-points, bands at 7 k-points, spin-polarised): 32 s on 16 vCPUs (AMD EPYC).", "r²SCAN+U single point with independent-particle optics (22 atoms, 192 k-points, 165 bands, k·p interpolation between the k-points, spin-polarised): 1.8 min on 16 vCPUs (AMD EPYC).", "r²SCAN+U single point with independent-particle optics (22 atoms, 192 k-points, 1 k-point for the optics, 65 empty bands, spin-polarised): 76 s on 16 vCPUs (AMD EPYC).", "Together these used 58 vCPU-minutes."]}}